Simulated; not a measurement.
{"property": "binding energies and charge levels of a defect pair", "host": "zinc-blende AlAs", "formula": "AlAs", "space_group": "F-43m", "defect": "Si on a site of Al next to a vacancy of Al", "symbol": "Si_Al–v_Al", "method": "The defects' values and the gaps are calculated by DFT, and not measured. The main ones are the hybrid HSE06's, with r²SCAN's beside them where those were obtained. The program is the DFT code (and for some runs version 0.2.0), a plane-wave PAW code, at 420 eV, with one mean-value k-point in each supercell. In every functional the cell is held at r²SCAN's lattice, and the host's sites and the distances between them are r²SCAN's. At each charge r²SCAN relaxed many starts in the small cell (sites, bonds made or broken, spins and random moves), and the best of those in the main cell. HSE06 then relaxed the best few at the charges that might be stable, with further starts where a carrier might settle on one atom. In the main cell the lowest states' energies add r²SCAN's change from that k-point to a 2×2×2 mesh. Charged cells have Kumagai and Oba's correction (Phys. Rev. B 89, 195205), by our own code, with the static permittivity. Band edges are the perfect crystal's in the same functional, a hybrid's from a coarse mesh plus r²SCAN's change to a fine one, and they aren't shifted to the measured gap. As a check of the size, r²SCAN's lowest structures were relaxed again in the large cell. There is no spin–orbit coupling, dispersion term or vibrational energy. Each run's spin is collinear and fixed. Open shells with no net spin were tried only on dangling bonds in a covalent crystal, or where some moments had turned over by themselves. Holes on separate anions were mostly tried only with parallel spins, so their net spin is undecided.", "known_error": "Against 60 measured levels of pairs, most of them in Si and none a deep one in an oxide, this method's HSE06 missed by 0.09 eV on average and by at most 0.42, so close levels or spins may be in the wrong order, and 14 of the 60 came out metastable or at or beyond a band's edge. Against 18 measured binding energies HSE06 missed by 0.21 eV on average and by at most 0.74, nearly always binding too strongly. Other functionals' values weren't checked against measurements. Levels in wide-gap oxides and nitrides are probably less sure, since they move with the share of exact exchange. The large cell moved about 95% of r²SCAN's levels and bindings by 0.09 eV or less, though it tends to move a layered host's further. Searching 61 defects again, with three times the random moves, found a lower state in HSE06 for 5 of them, by 0.2 to 0.5 eV, and at 7 of 183 stable charges.", "definitions": "The two parts are nearest neighbours of their kinds of site, and an interstitial lies beside its partner or on an atom beside it. A binding energy is the separate parts' energy less the pair's, so it's positive where they attract. At a fixed charge the parts share it in the cheapest way that their counted states allow, which may leave a hole (h⁺) or an electron (e⁻) to the crystal. At a given Fermi level each has its own stable charge, and electrons come and go at that level. A neutral defect is the lowest of its neutral state and its charged ones with their carriers given to the crystal, at the band's edge or self-trapped. Each charge has the lowest sites, shape and spin that were found for it, so a level may join states on unlike sites. Levels are thermodynamic. Stable charges, structures and unlabelled values are HSE06's. A level at or just beyond an edge is of a localised state, and may lie inside the real gap, above all where HSE06's is too narrow. Another functional's values are for the same charges, from its own valence band, and may lie outside its own gap. They're left out where no such state was obtained in it, or its lowest isn't counted. A state isn't counted if a carrier has over 30% of its weight spread on the far half of the atoms, so shallow, hydrogen-like levels are missing, and such a donor or acceptor shows as charged across the gap. Nor is one in which the host breaks down at an extreme charge, by joining its anions with more holes than the parts bring or by further atoms leaving their sites, though most that have a milder charge's shape do count, as do most pairs with v_O at +2. Such states weren't searched in full. A state's energy is its cell's less the perfect cell's, with its electrons exchanged at the valence band's top and no reservoir for its atoms. Its nearest atoms are in Å from its middle. An atom's moment is the spin in its share of the cell, which can be a neighbour's dangling bond's. A small v is a vacancy.", "notes_with_values_in_HSE06_unless_they_name_another_method": ["Some of these results are doubtful; see the notes after them."], "band_gap_eV": {"HSE06": 2.09, "r2SCAN": 1.82}, "binding_energies": {"at_fixed_charge": [{"reaction": "Si_Al(+1) + v_Al(0) → Si_Al–v_Al(+1)", "binding_eV": {"HSE06": 0.15, "r2SCAN": 0.15, "r2SCAN_in_the_large_cell": 0.15}}, {"reaction": "Si_Al(+1) + v_Al(-1) → Si_Al–v_Al(0)", "binding_eV": {"HSE06": 0.58, "r2SCAN": 0.6, "r2SCAN_in_the_large_cell": 0.59}}, {"reaction": "Si_Al(+1) + v_Al(-2) → Si_Al–v_Al(-1)", "binding_eV": {"HSE06": 0.85, "r2SCAN": 0.85, "r2SCAN_in_the_large_cell": 0.84}}, {"reaction": "Si_Al(+1) + v_Al(-3) → Si_Al–v_Al(-2)", "binding_eV": {"HSE06": 1.12, "r2SCAN": 1.12, "r2SCAN_in_the_large_cell": 1.1}}], "by_fermi_level_in_HSE06": [{"fermi_level": "the valence band's top", "reaction": "Si_Al(+1) + v_Al(+1) + e⁻ → Si_Al–v_Al(+1)", "binding_eV": {"HSE06": 0.07}}, {"fermi_level": "mid-gap", "reaction": "Si_Al(+1) + v_Al(-1) + e⁻ → Si_Al–v_Al(-1)", "binding_eV": {"HSE06": 0.85}}, {"fermi_level": "the conduction band's bottom", "reaction": "Si_Al(+1) + v_Al(-3) → Si_Al–v_Al(-2)", "binding_eV": {"HSE06": 1.12}}], "between_neutral_defects_in_HSE06": {"binding_eV": {"HSE06": 1.93}, "with_their_carriers_in_the_crystal": ["Si_Al(+1)"]}, "further_apart_in_r2SCAN": {"charge": -2, "about": "Some pairings beyond nearest neighbours, on the nearest pair's kinds of site, each relaxed once at its spin, with no search. A negative energy means that it's bound more strongly.", "pairings": [{"sites_apart_Å": 5.68, "energy_above_the_nearest_pair_eV": {"r2SCAN": 0.32}}]}}, "stable_charges_in_HSE06": [1, 0, -1, -2], "charge_transition_levels": [{"transition": "(+1/0)", "above_valence_band_eV": {"HSE06": 0.31, "r2SCAN": 0.13, "r2SCAN_in_the_large_cell": 0.12}, "below_conduction_band_in_HSE06_eV": 1.78}, {"transition": "(0/-1)", "above_valence_band_eV": {"HSE06": 0.78, "r2SCAN": 0.61, "r2SCAN_in_the_large_cell": 0.62}, "below_conduction_band_in_HSE06_eV": 1.31}, {"transition": "(-1/-2)", "above_valence_band_eV": {"HSE06": 1.1, "r2SCAN": 0.93, "r2SCAN_in_the_large_cell": 0.94}, "below_conduction_band_in_HSE06_eV": 0.99}], "parts_alone": {"Si_Al": {"stable_charges_in_HSE06": [1], "charge_transition_levels": [], "levels_at_or_just_beyond_an_edge_in_HSE06": [{"transition": "(+1/-1)", "above_valence_band_eV": {"HSE06": 2.14, "r2SCAN": 1.92, "r2SCAN_in_the_large_cell": 1.92}, "below_conduction_band_in_HSE06_eV": -0.05}]}, "v_Al": {"stable_charges_in_HSE06": [1, 0, -1, -2, -3], "charge_transition_levels": [{"transition": "(+1/0)", "above_valence_band_eV": {"HSE06": 0.08, "r2SCAN": -0.07}, "below_conduction_band_in_HSE06_eV": 2.01}, {"transition": "(0/-1)", "above_valence_band_eV": {"HSE06": 0.74, "r2SCAN": 0.57, "r2SCAN_in_the_large_cell": 0.56}, "below_conduction_band_in_HSE06_eV": 1.35}, {"transition": "(-1/-2)", "above_valence_band_eV": {"HSE06": 1.05, "r2SCAN": 0.87, "r2SCAN_in_the_large_cell": 0.88}, "below_conduction_band_in_HSE06_eV": 1.04}, {"transition": "(-2/-3)", "above_valence_band_eV": {"HSE06": 1.38, "r2SCAN": 1.2, "r2SCAN_in_the_large_cell": 1.19}, "below_conduction_band_in_HSE06_eV": 0.72}]}}, "states": [{"method": "HSE06", "charge": 4, "stable_for_fermi_levels_eV": null, "net_spin_μB": 0, "structure": "One Si lies on a 4-fold site of Al, with 4 As at 2.38 to 2.41 Å. A 4-fold site of Al is empty, 4.00 Å from the Si.", "energy_eV": {"HSE06": 445.898}, "of_which_Kumagai_Oba_correction_eV": 1.255}, {"method": "HSE06, with r²SCAN's change to the finer mesh in its energy", "charge": 2, "stable_for_fermi_levels_eV": null, "net_spin_μB": 0, "structure": "One Si lies on a 4-fold site of Al, with 4 As at 2.35 to 2.40 Å. A 4-fold site of Al is empty, 4.01 Å from the Si.", "energy_eV": {"HSE06": 444.881}, "of_which_Kumagai_Oba_correction_eV": 0.268}, {"method": "HSE06, with r²SCAN's change to the finer mesh in its energy", "charge": 1, "stable_for_fermi_levels_eV": [0.0, 0.31], "net_spin_μB": 1, "structure": "One Si lies on a 4-fold site of Al, with 4 As at 2.36 to 2.40 Å. A 4-fold site of Al is empty, 3.98 Å from the Si. Its largest moments, in μB, are -0.65 on As, 0.64 on As and 0.64 on As. With opposed moments it may be a broken-symmetry stand-in, in which case the true spin state and the gaps to other spins may differ.", "energy_eV": {"HSE06": 444.278}, "of_which_Kumagai_Oba_correction_eV": 0.059, "nearest_atoms": ["Si -0.03 1.41 -1.41", "As -1.15 -0.06 0.06", "As -1.35 2.82 -2.82", "As 1.39 0.08 -2.82", "As 1.39 2.82 -0.08", "As 1.48 0.06 2.89", "As 1.48 -2.89 -0.06", "As -1.46 -2.93 2.93"], "next_state_found": {"method": "HSE06, with r²SCAN's change to the finer mesh in its energy", "higher_by_eV": {"HSE06": 0.01}, "net_spin_μB": 3, "structure": "One Si lies on a 4-fold site of Al, with 4 As at 2.38 to 2.40 Å. A 4-fold site of Al is empty, 3.96 Å from the Si. Its largest moments, in μB, are 0.68 on As, 0.63 on As, 0.63 on As and 0.21 on As."}}, {"method": "HSE06, with r²SCAN's change to the finer mesh in its energy", "charge": 0, "stable_for_fermi_levels_eV": [0.31, 0.78], "net_spin_μB": 2, "structure": "One Si lies on a 4-fold site of Al, with 4 As at 2.34 to 2.41 Å. A 4-fold site of Al is empty, 4.00 Å from the Si. Its largest moments, in μB, are 0.59 on As, 0.59 on As and 0.19 on As.", "energy_eV": {"HSE06": 444.59}, "of_which_Kumagai_Oba_correction_eV": 0, "nearest_atoms": ["Si -0.04 1.41 -1.41", "As -1.18 -2.71 2.71", "As -1.14 -0.05 0.05", "As -1.34 2.83 -2.83", "As 1.40 0.07 -2.80", "As 1.40 2.80 -0.07", "As 1.46 -2.87 0.01", "As 1.46 -0.01 2.87"], "next_state_found": {"method": "HSE06, with r²SCAN's change to the finer mesh in its energy", "higher_by_eV": {"HSE06": 0.02}, "net_spin_μB": 0, "structure": "One Si lies on a 4-fold site of Al, with 4 As at 2.34 to 2.41 Å. A 4-fold site of Al is empty, 4.00 Å from the Si. Its largest moments, in μB, are 0.63 on As and -0.63 on As. With opposed moments it may be a broken-symmetry stand-in, in which case the true spin state and the gaps to other spins may differ."}}, {"method": "HSE06, with r²SCAN's change to the finer mesh in its energy", "charge": -1, "stable_for_fermi_levels_eV": [0.78, 1.1], "net_spin_μB": 1, "structure": "One Si lies on a 4-fold site of Al, with 4 As at 2.34 to 2.41 Å. A 4-fold site of Al is empty, 3.98 Å from the Si. Its largest moments, in μB, are 0.62 on As.", "energy_eV": {"HSE06": 445.368}, "of_which_Kumagai_Oba_correction_eV": 0.15, "nearest_atoms": ["Si 1.40 -0.04 -1.41", "As -2.67 1.33 0.16", "As -2.65 -1.22 2.73", "As -0.02 -1.16 0.07", "As 2.84 -1.34 -2.83", "As 2.81 1.39 -0.08", "As 0.06 1.41 -2.78", "As 0.01 1.47 2.87"], "next_state_found": {"method": "HSE06, with r²SCAN's change to the finer mesh in its energy", "higher_by_eV": {"HSE06": 0.06}, "net_spin_μB": 1, "structure": "One Si lies on a 4-fold site of Al, with 4 As at 2.34 to 2.41 Å. A 4-fold site of Al is empty, 3.97 Å from the Si. Its largest moments, in μB, are 0.34 on As and 0.30 on As."}}, {"method": "HSE06, with r²SCAN's change to the finer mesh in its energy", "charge": -2, "stable_for_fermi_levels_eV": [1.1, 2.09], "net_spin_μB": 0, "structure": "One Si lies on a 4-fold site of Al, with 4 As at 2.34 to 2.41 Å. A 4-fold site of Al is empty, 3.96 Å from the Si.", "energy_eV": {"HSE06": 446.471}, "of_which_Kumagai_Oba_correction_eV": 0.514, "nearest_atoms": ["Si 1.40 -0.04 -1.40", "As -2.69 1.30 0.13", "As -0.13 1.31 2.69", "As -2.68 -1.25 2.68", "As -0.04 -1.18 0.04", "As 2.83 -1.34 -2.83", "As 0.06 1.41 -2.78", "As 2.78 1.41 -0.06"]}], "search": {"charges_tried": [-4, -3, -2, -1, 0, 1, 2, 3, 4], "r2SCAN_relaxations_in_the_small_cell": 485, "r2SCAN_relaxations_in_the_main_cell": 81, "HSE06_relaxations": 16}, "host_crystal": {"lattice": "relaxed in r²SCAN", "primitive_cell_Å": ["2.8390 -2.8390 0.0000", "-2.8390 0.0000 -2.8389", "2.8390 2.8390 0.0000"], "atoms_Å": ["Al 0.0000 0.0000 0.0000", "As 1.4195 -1.4195 -1.4195"], "static_permittivity_in_r2SCAN_xx_yy_zz": [10.2, 10.2, 10.2], "supercells": {"small": {"atoms": 64, "nearest_image_Å": 11.4}, "main": {"atoms": 216, "nearest_image_Å": 17.0, "matrix": [[-3, -6, -3], [-3, 0, 3], [-3, 0, -3]], "k_point": [0.23, -0.23, -0.25]}, "large": {"atoms": 512, "nearest_image_Å": 22.7}}}, "notes_on_the_results": {"notes_with_values_in_HSE06_unless_they_name_another_method": ["Si_Al–v_Al(+1) has another spin within 0.1 eV, so its spin is undecided.", "Si_Al–v_Al(0) has another spin within 0.1 eV, so its spin is undecided.", "In r²SCAN, at some Fermi levels, the atoms of Si_Al–v_Al are lower as another defect of charge +2, which isn't counted. There: One As lies on a 4-fold site of Al, with 3 As at 2.50 Å. One Si lies 0.32 Å from a 4-fold site of Al, with 3 As at 2.44 to 2.47 Å. A 4-fold site of As is empty, 2.29 Å from the As and 2.16 Å from the Si. Those two atoms are 3.71 Å apart.", "v_Al(+1) is metastable: in r²SCAN the same atoms are 0.49 eV lower as another defect, which isn't counted and wasn't itself searched. There: One As lies on a 4-fold site of Al, with 3 As at 2.49 Å. A 4-fold site of As is empty, 2.35 Å from the As.", "v_Al(+1) has another spin within 0.1 eV, so its spin is undecided.", "v_Al(0) has another spin within 0.1 eV, so its spin is undecided.", "v_Al(-1) has another spin within 0.1 eV, so its spin is undecided.", "In r²SCAN, at some Fermi levels, the atoms of v_Al are lower as another defect of charge +3, which isn't counted. There: One As lies on a 4-fold site of Al, with 3 As at 2.49 Å. A 4-fold site of As is empty, 2.28 Å from the As."]}, "run_times": ["search of many r²SCAN relaxations, four at a time, in the small cell, 14 runs (63 to 64 atoms): 780 to 2,898 s each on 16 vCPUs (AMD EPYC, Intel Xeon).", "r²SCAN relaxation, in the main cell, 82 runs: 5 to 16 s each on one H100.", "HSE06 band edges, in the primitive cell (2 atoms): 7 s on 32 vCPUs (AMD EPYC).", "r²SCAN band edges, in the primitive cell, 2 runs (2 atoms): 5 to 24 s each on 32 vCPUs (AMD EPYC).", "HSE06 relaxation, in the main cell, 17 runs: 11 to 51 s each on one H100.", "r²SCAN single point, in the main cell on 2×2×2 k-points, 24 runs: 8 to 17 s each on one H100.", "r²SCAN single point, in the main cell, 10 runs: 4 to 7 s each on one H100.", "r²SCAN relaxation, in the large cell, 5 runs: 11 to 29 s each on one H100."]}